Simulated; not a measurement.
{"molecule": "MoO2(OiPr)", "what": "How isopropoxodioxomolybdenum ionises, takes up an electron and breaks into ions, in the gas", "formula": "C3H7MoO3", "ligands": {"OiPr": "isopropoxo"}, "about": "Each species is calculated as one molecule in vacuum, in its lowest form found. Molecules are chosen to fill series, and some have never been made.", "series": ["The ions of MoO2X, in the gas", "Ions by the loss of O from MoO2X, in the gas", "Ions by the loss of X from MoO2X, in the gas"], "method": {"program": "PySCF 2.15.1, with density fitting. Our own code converges most of its orbitals, by direct minimisation, moves the atoms, and does some of its sums in a faster order.", "structures": "Relaxed in ωB97X-D3(BJ) and def2-TZVP (def2-SVP on C and H past 12 atoms), with core potentials beyond Kr, and with diffuse s and p functions for an anion. Differences of its forces gave the harmonic vibrations. Hirshfeld's charges and spins rest on spherical, spin-restricted Hartree–Fock atoms in their ground configurations, with fractional fillings.", "search": "A neutral's shapes, conformers and spins were searched with the learned potential OrbMol-v2, and then with DFT. Each ion was relaxed in its likely spins, first in def2-SVP, from the neutral's structure, from forms that the potential proposed and, with up to 8 atoms, from stretched and bent ones. It's the lowest form that any start reached, even if its bonds changed. Other isomers weren't searched for, and may lie lower.", "energies": "Differences of single points on those structures, with all electrons and scalar relativity (X2C), in x2c-TZVPPall with diffuse s, p and d functions (on H, x2c-TZVPall with a diffuse s). Each electronic state is the lowest found in ωB97X-D3(BJ), and the other methods start from it. Open shells are unrestricted, and so is a singlet where that was found to lower it. The main method is ωB97M-V, whose VV10 term is added after convergence, and B2GP-PLYP is a double hybrid. Each species has the spin that is lowest in ωB97M-V, unless all three other functionals put another lower. PBE0, and r²SCAN more so, tend to spread a hole or an extra electron too widely, which makes such ions too stable. An anion counts only if it holds its electron, in ωB97M-V and at its own structure, since the energy of one that doesn't depends on the basis.", "CCSD(T)": "On BHandHLYP's determinant of the same state, in x2c-QZVPPall with diffuse s to f functions (on H, x2c-TZVPPall with diffuse s and p). The empty orbitals are cut to the natural ones with fillings over about 10⁻⁴, and MP2 adds the rest. The valence is correlated, with the outer core of groups 1 to 12 and the filled d shell of groups 13 and 14. It isn't extrapolated to a complete basis.", "shared_terms": "Every method's value includes the same spin–orbit shift, from two-component X2C with Boettger's screening, in a split-valence basis, with 30% exact and 70% non-collinear Slater exchange, whose spin part is scaled where a transition metal's spin would otherwise change. In tests that scaling itself lowered a state by up to 0.14 eV (2% of an ionisation energy), and which states had it isn't recorded. The shift can also miss much of a degenerate level's lowering, which matters most in small radicals of heavy metals. Adiabatic values and thresholds are for 0 K, with the same unscaled zero-point energies. Vertical ones have none. An affinity is positive where the anion lies below the neutral.", "neutrals_whose_search_was_refined_in_PBE0-D3(BJ)_in_dft": ["MoO2(OiPr)", "MoO2", "OiPr"]}, "checks_against_measurements": ["On 24 measured vertical ionisation energies of transition metals' compounds (d⁰ and d¹⁰ halides and oxides, metallocenes and two carbonyls), ωB97M-V is off by a mean of 0.22 eV (2.3%), which passes the limit of 5% that was set beforehand, as do its trends. It had no case like this one, so this counts as unchecked.", "On 23 measured adiabatic ionisation energies of transition metals' compounds (small oxides, carbonyls, Cp compounds and three monofluorides), ωB97M-V is off by a mean of 0.22 eV (2.9%), which passes the limit of 5% that was set beforehand, as do its trends. It had no case like this one, so this counts as unchecked.", "On 36 measured adiabatic electron affinities of transition metals' compounds (mostly oxides and carbonyls, with only two halides), ωB97M-V is off by a mean of 0.20 eV (9.8%), which passes the limit of 12% that was set beforehand, as do its trends. It had no case like this one, so this counts as unchecked.", "On 14 measured vertical detachment energies (two thirds of them of metal halides' closed-shell anions), ωB97M-V is off by a mean of 0.13 eV (2.7%), but that is too few to judge. It gave no value for 1 more. Its mean signed error is -2.0%, and its largest is 0.22 eV. Its differences between related molecules are 17% off, and 5 of the 5 that are clearly not zero have the right sign. The other methods' mean errors are PBE0-D3(BJ) 11.1% on 14, r²SCAN-D4 15.0% on 14, B2GP-PLYP-D3(BJ) 5.4% on 14, CCSD(T) 1.2% on 14.", "On 16 measured thresholds of dissociative ionisation (of halomethanes, three hydrides and three carbonyls), ωB97M-V is off by a mean of 0.25 eV (2.1%), which passes the limit of 3% that was set beforehand, as do its trends. It had no case like this one, so this counts as unchecked.", "Vertical affinities and the other thresholds have no check of their own."], "check_of_the_search": "120 of these molecules, of up to 25 atoms, were drawn at random and calculated again from other starts, with twice the search. Of 63 main-group ones, 59 kept their ionisation energies and adiabatic affinity within 0.05 eV (about 0.5% of an ionisation energy), and in 1 a value changed by over 0.2 eV or only one search found the ion. Of 57 with a transition metal, 54 kept their ionisation energies and adiabatic affinity within 0.05 eV (about 0.5% of an ionisation energy), and in none a value changed by over 0.2 eV or only one search found the ion.", "check_in_a_second_code": "Psi4 1.11 repeated ωB97M-V's single points for 56 small molecules drawn at random, from its own first guess and with no search for the electronic state. Of 99 adiabatic ionisation energies and affinities, 88 agree within 0.02 eV (about 0.2% of an ionisation energy, or 1% of an affinity), and 9 differ by over 0.1 eV. In 8 of those Psi4's total energies are the higher, as they would be if it stopped in a higher state. The median difference is 0.3 meV. ", "doubts": ["Some of these results are doubtful; see the notes after them."], "ionisation": {"vertical_ionisation_energy": {"eV": {"ωB97M-V": 8.83, "PBE0-D3(BJ)": 8.75, "r²SCAN-D4": 8.56, "B2GP-PLYP-D3(BJ)": 8.35, "CCSD(T)": 8.6}, "agreement": "They agree on its sign, and span 0.48 eV (5% of ωB97M-V's).", "of_which_eV": {"spin–orbit": 0.0}}, "adiabatic_ionisation_energy": {"eV": {"ωB97M-V": 8.51, "PBE0-D3(BJ)": 8.39, "r²SCAN-D4": 8.25, "B2GP-PLYP-D3(BJ)": 8.09, "CCSD(T)": 8.33}, "agreement": "They agree on its sign, and span 0.42 eV (5% of ωB97M-V's).", "of_which_eV": {"zero-point": 0.02, "spin–orbit": 0.0}}, "the_ion's_relaxation_from_the_neutral's_structure_in_ωB97M-V_eV": -0.34, "the_orbital_that_is_emptied_in_ωB97M-V": {"percent_on": {"Mo 4d": 56, "O 2p": 20, "Mo 5s": 19, "beyond the free atoms' filled and partly filled shells": 6}, "rms_radius_Å": 1.4, "without_that_electron_it_is_a": "singlet"}}, "attachment": {"vertical_electron_affinity": {"eV": {"ωB97M-V": 1.65, "PBE0-D3(BJ)": 1.45, "r²SCAN-D4": 1.32, "B2GP-PLYP-D3(BJ)": 1.42, "CCSD(T)": 1.57}, "agreement": "They agree on its sign, and span 0.33 eV (20% of ωB97M-V's).", "of_which_eV": {"spin–orbit": 0.0}}, "adiabatic_electron_affinity": {"eV": {"ωB97M-V": 1.9, "PBE0-D3(BJ)": 1.66, "r²SCAN-D4": 1.56, "B2GP-PLYP-D3(BJ)": 1.68, "CCSD(T)": 1.86}, "agreement": "They agree on its sign, and span 0.34 eV (18% of ωB97M-V's).", "of_which_eV": {"zero-point": 0.03, "spin–orbit": 0.01}}, "anion's_vertical_detachment_energy": {"eV": {"ωB97M-V": 2.02, "PBE0-D3(BJ)": 1.79, "r²SCAN-D4": 1.65, "B2GP-PLYP-D3(BJ)": 1.77, "CCSD(T)": 1.9}, "agreement": "They agree on its sign, and span 0.37 eV (18% of ωB97M-V's).", "of_which_eV": {"spin–orbit": 0.01}}, "the_ion's_relaxation_from_the_neutral's_structure_in_ωB97M-V_eV": -0.21, "the_extra_electron's_orbital_in_the_relaxed_anion_in_ωB97M-V": {"percent_on": {"Mo 4d": 62, "Mo 5s": 26, "O 2p": 10}, "rms_radius_Å": 1.6, "without_that_electron_it_is_a": "doublet"}}, "breaking": {"a_threshold_is": "The least energy that an electron has to bring, for two parts at rest in their lowest forms. An ion can appear later than that, since no barrier or rate of breaking is calculated, and attachment happens only at the molecule's resonances, which aren't calculated either. A negative threshold means that the step gives out energy. To break a bond into neutrals or an ion pair, an electron usually has to excite the molecule first, which can take several eV more than the energy given. Only the breaks that are listed were calculated, and another, such as one within a ligand or the loss of H2 or HX, may need less.", "breaks": [{"parts": [{"species": "MoO(OiPr)", "name": "isopropoxooxomolybdenum", "spins": {"MoO(OiPr)": "quartet", "MoO(OiPr)⁺": "triplet", "MoO(OiPr)⁻": "triplet"}, "in_ωB97M-V_eV": {"adiabatic ionisation energy": 7.45, "adiabatic electron affinity": 1.05}}, {"species": "O", "name": "oxygen atom", "spins": {"O": "triplet", "O⁺": "quartet", "O⁻": "doublet"}, "in_ωB97M-V_eV": {"adiabatic ionisation energy": 13.79, "adiabatic electron affinity": 1.47}}], "thresholds": [{"bond dissociation energy at 0 K": "MoO2(OiPr) → MoO(OiPr) + O", "eV": {"ωB97M-V": 6.21, "PBE0-D3(BJ)": 6.16, "r²SCAN-D4": 6.58, "B2GP-PLYP-D3(BJ)": 6.59, "CCSD(T)": 6.45}, "agreement": "They agree on its sign, and span 0.43 eV (7% of ωB97M-V's).", "of_which_eV": {"zero-point": -0.1, "spin–orbit": 0.0}}, {"dissociative ionisation": "e⁻ + MoO2(OiPr) → MoO(OiPr)⁺ + O + 2 e⁻", "eV": {"ωB97M-V": 13.66, "PBE0-D3(BJ)": 13.68, "r²SCAN-D4": 14.12, "B2GP-PLYP-D3(BJ)": 13.97, "CCSD(T)": 13.99}, "agreement": "They agree on its sign, and span 0.46 eV (3% of ωB97M-V's).", "of_which_eV": {"zero-point": -0.09, "spin–orbit": 0.0}, "dissociation_energy_of_MoO2(OiPr)⁺_into_these_in_ωB97M-V_eV": 5.15}, {"dissociative ionisation": "e⁻ + MoO2(OiPr) → MoO(OiPr) + O⁺ + 2 e⁻", "eV": {"ωB97M-V": 19.99, "PBE0-D3(BJ)": 19.99, "r²SCAN-D4": 20.27, "B2GP-PLYP-D3(BJ)": 20.24, "CCSD(T)": 19.95}, "agreement": "They agree on its sign, and span 0.32 eV (2% of ωB97M-V's).", "of_which_eV": {"zero-point": -0.1, "spin–orbit": 0.0}, "dissociation_energy_of_MoO2(OiPr)⁺_into_these_in_ωB97M-V_eV": 11.49}, {"dissociative attachment": "e⁻ + MoO2(OiPr) → MoO(OiPr)⁻ + O", "eV": {"ωB97M-V": 5.15, "PBE0-D3(BJ)": 5.37, "r²SCAN-D4": 5.85, "B2GP-PLYP-D3(BJ)": 5.66, "CCSD(T)": 5.41}, "agreement": "They agree on its sign, and span 0.70 eV (14% of ωB97M-V's).", "of_which_eV": {"zero-point": -0.12, "spin–orbit": 0.0}, "dissociation_energy_of_MoO2(OiPr)⁻_into_these_in_ωB97M-V_eV": 7.05}, {"dissociative attachment": "e⁻ + MoO2(OiPr) → MoO(OiPr) + O⁻", "eV": {"ωB97M-V": 4.74, "PBE0-D3(BJ)": 4.79, "r²SCAN-D4": 5.09, "B2GP-PLYP-D3(BJ)": 5.21, "CCSD(T)": 5.06}, "agreement": "They agree on its sign, and span 0.47 eV (10% of ωB97M-V's).", "of_which_eV": {"zero-point": -0.1, "spin–orbit": 0.0}, "dissociation_energy_of_MoO2(OiPr)⁻_into_these_in_ωB97M-V_eV": 6.63}, {"ion pair": "e⁻ + MoO2(OiPr) → MoO(OiPr)⁺ + O⁻ + e⁻", "eV": {"ωB97M-V": 12.19, "PBE0-D3(BJ)": 12.31, "r²SCAN-D4": 12.63, "B2GP-PLYP-D3(BJ)": 12.59, "CCSD(T)": 12.6}, "agreement": "They agree on its sign, and span 0.44 eV (4% of ωB97M-V's).", "of_which_eV": {"zero-point": -0.09, "spin–orbit": 0.0}}]}, {"parts": [{"species": "MoO2", "name": "molybdenum dioxide", "spins": {"MoO2": "triplet", "MoO2⁺": "doublet", "MoO2⁻": "quartet"}, "in_ωB97M-V_eV": {"adiabatic ionisation energy": 8.63, "adiabatic electron affinity": 2.09}}, {"species": "OiPr", "name": "isopropoxyl radical", "spins": {"OiPr": "doublet", "OiPr⁺": "singlet", "OiPr⁻": "singlet"}, "in_ωB97M-V_eV": {"adiabatic ionisation energy, to OiPr⁺ (rearranged)": 5.56, "adiabatic electron affinity": 1.72}, "notes": ["OiPr⁺ has 1 stretched or broken C–H bond (1.89 Å) and 1 new O–H contact at a bonding distance (0.98 Å).", "In the search's def2-SVP, the lowest form with the neutral's bonds is a triplet 4.2 eV higher, which may not be a minimum."]}], "thresholds": [{"bond dissociation energy at 0 K": "MoO2(OiPr) → MoO2 + OiPr", "eV": {"ωB97M-V": 4.51, "PBE0-D3(BJ)": 4.43, "r²SCAN-D4": 4.49, "B2GP-PLYP-D3(BJ)": 4.71, "CCSD(T)": 4.71}, "agreement": "They agree on its sign, and span 0.28 eV (6% of ωB97M-V's).", "of_which_eV": {"zero-point": -0.12, "spin–orbit": 0.0}}, {"dissociative ionisation": "e⁻ + MoO2(OiPr) → MoO2⁺ + OiPr + 2 e⁻", "eV": {"ωB97M-V": 13.14, "PBE0-D3(BJ)": 13.12, "r²SCAN-D4": 13.14, "B2GP-PLYP-D3(BJ)": 13.31, "CCSD(T)": 13.18}, "agreement": "They agree on its sign, and span 0.19 eV (1% of ωB97M-V's).", "of_which_eV": {"zero-point": -0.11, "spin–orbit": 0.0}, "dissociation_energy_of_MoO2(OiPr)⁺_into_these_in_ωB97M-V_eV": 4.63}, {"dissociative ionisation": "e⁻ + MoO2(OiPr) → MoO2 + OiPr⁺ (rearranged) + 2 e⁻", "eV": {"ωB97M-V": 10.07, "PBE0-D3(BJ)": 10.08, "r²SCAN-D4": 10.18, "B2GP-PLYP-D3(BJ)": 10.3, "CCSD(T)": 10.37}, "agreement": "They agree on its sign, and span 0.30 eV (3% of ωB97M-V's).", "of_which_eV": {"zero-point": -0.07, "spin–orbit": 0.0}, "dissociation_energy_of_MoO2(OiPr)⁺_into_these_in_ωB97M-V_eV": 1.56}, {"dissociative attachment": "e⁻ + MoO2(OiPr) → MoO2⁻ + OiPr", "eV": {"ωB97M-V": 2.42, "PBE0-D3(BJ)": 2.38, "r²SCAN-D4": 2.52, "B2GP-PLYP-D3(BJ)": 2.83, "CCSD(T)": 2.64}, "agreement": "They agree on its sign, and span 0.45 eV (19% of ωB97M-V's).", "of_which_eV": {"zero-point": -0.14, "spin–orbit": 0.0}, "dissociation_energy_of_MoO2(OiPr)⁻_into_these_in_ωB97M-V_eV": 4.32}, {"dissociative attachment": "e⁻ + MoO2(OiPr) → MoO2 + OiPr⁻", "eV": {"ωB97M-V": 2.79, "PBE0-D3(BJ)": 2.8, "r²SCAN-D4": 2.82, "B2GP-PLYP-D3(BJ)": 2.93, "CCSD(T)": 2.88}, "agreement": "They agree on its sign, and span 0.14 eV (5% of ωB97M-V's).", "of_which_eV": {"zero-point": -0.17, "spin–orbit": 0.0}, "dissociation_energy_of_MoO2(OiPr)⁻_into_these_in_ωB97M-V_eV": 4.68}, {"ion pair": "e⁻ + MoO2(OiPr) → MoO2⁻ + OiPr⁺ (rearranged) + e⁻", "eV": {"ωB97M-V": 7.98, "PBE0-D3(BJ)": 8.03, "r²SCAN-D4": 8.21, "B2GP-PLYP-D3(BJ)": 8.42, "CCSD(T)": 8.31}, "agreement": "They agree on its sign, and span 0.44 eV (6% of ωB97M-V's).", "of_which_eV": {"zero-point": -0.09, "spin–orbit": 0.0}}]}], "notes": ["In ωB97M-V the lowest dissociative ionisation here is e⁻ + MoO2(OiPr) → MoO2 + OiPr⁺ (rearranged) + 2 e⁻, at 10.07 eV. It's the lowest in the other methods too.", "Of the thresholds given, the lowest whose ion keeps its own bonds is e⁻ + MoO2(OiPr) → MoO2⁺ + OiPr + 2 e⁻, at 13.14 eV.", "In ωB97M-V the lowest dissociative attachment here is e⁻ + MoO2(OiPr) → MoO2⁻ + OiPr, at 2.42 eV. It's the lowest in the other methods too."]}, "structures": [{"species": "MoO2(OiPr)", "spin": "doublet", "⟨S²⟩_in_ωB97M-V": 0.75, "in_ωB97X-D3(BJ)": {"parts": [{"part": "Mo", "count": 1, "Hirshfeld_charge_e": 0.86, "Hirshfeld_spin": 0.93}, {"part": "O", "count": 2, "distances_Å": {"Mo–O": 1.681}, "Hirshfeld_charge_e": -0.38, "Hirshfeld_spin": 0.02}, {"part": "OiPr", "count": 1, "distances_Å": {"Mo–O": 1.852}, "Hirshfeld_charge_e": -0.1, "Hirshfeld_spin": 0.01}], "angles_degrees": {"O–Mo–O": [113, 117, 119]}, "zero_point_energy_eV": 2.857, "atoms_Å": "Mo 0.000 0.000 0.000; O -0.548 0.072 1.587; O -0.460 1.336 -0.914; C 3.703 0.519 -0.133; C 2.898 -0.473 -0.962; C 2.612 0.018 -2.373; O 1.670 -0.750 -0.276; H 3.854 0.138 0.887; H 4.688 0.694 -0.593; H 3.172 1.484 -0.074; H 3.433 -1.437 -1.003; H 3.552 0.187 -2.921; H 2.018 -0.722 -2.931; H 2.053 0.969 -2.345"}}, {"species": "MoO2(OiPr)⁺", "spin": "singlet", "spins_relaxed": ["singlet", "triplet"], "starts_relaxed": {"by the learned potential": 30, "by DFT": 4}, "in_ωB97X-D3(BJ)": {"parts": [{"part": "Mo", "count": 1, "Hirshfeld_charge_e": 1.31}, {"part": "O", "count": 2, "distances_Å": {"Mo–O": 1.65}, "Hirshfeld_charge_e": -0.23}, {"part": "OiPr", "count": 1, "distances_Å": {"Mo–O": 1.775}, "Hirshfeld_charge_e": 0.16}], "angles_degrees": {"O–Mo–O": [106, 109]}, "zero_point_energy_eV": 2.872, "atoms_Å": "Mo 0.000 0.000 0.000; O 0.336 1.131 1.153; O -0.827 0.799 -1.184; C 3.631 0.497 -0.272; C 2.868 -0.374 -1.247; C 2.666 0.212 -2.627; O 1.520 -0.625 -0.669; H 3.694 0.031 0.722; H 4.657 0.634 -0.647; H 3.168 1.493 -0.184; H 3.293 -1.388 -1.299; H 3.649 0.336 -3.107; H 2.059 -0.450 -3.261; H 2.189 1.204 -2.570"}}, {"species": "MoO2(OiPr)⁻", "spin": "singlet", "spins_relaxed": ["singlet", "triplet"], "electronic_energies_of_other_low_spins_over_this_one_eV": {"triplet": {"ωB97M-V": 0.27, "PBE0-D3(BJ)": 0.12, "r²SCAN-D4": 0.17, "B2GP-PLYP-D3(BJ)": 0.36}}, "starts_relaxed": {"by the learned potential": 52, "by DFT": 6}, "in_ωB97X-D3(BJ)": {"parts": [{"part": "Mo", "count": 1, "Hirshfeld_charge_e": 0.39}, {"part": "O", "count": 2, "distances_Å": {"Mo–O": 1.715}, "Hirshfeld_charge_e": -0.52}, {"part": "OiPr", "count": 1, "distances_Å": {"Mo–O": 1.913}, "Hirshfeld_charge_e": -0.35}], "angles_degrees": {"O–Mo–O": [118, 120, 122]}, "zero_point_energy_eV": 2.824, "atoms_Å": "Mo 0.000 0.000 0.000; O -1.173 -1.173 0.433; O 0.174 1.367 1.028; C 2.543 1.679 -1.605; C 1.763 0.675 -2.452; C 0.913 1.369 -3.516; O 0.942 -0.139 -1.659; H 3.142 1.150 -0.846; H 3.218 2.290 -2.231; H 1.847 2.345 -1.067; H 2.492 0.013 -2.967; H 1.538 1.964 -4.204; H 0.353 0.621 -4.100; H 0.183 2.035 -3.028"}}], "notes_on_the_results": {"doubts": ["ωB97M-V is 0.41 eV from CCSD(T) for e⁻ + MoO2(OiPr) → MoO(OiPr)⁺ + O⁻ + e⁻, so the main value is unsure.", "CCSD(T) is unsure, since its triples move it by 0.79 eV for e⁻ + MoO2(OiPr) → MoO(OiPr) + O⁺ + 2 e⁻ (and over 0.6 eV for 1 more threshold).", "In the reference determinant of B2GP-PLYP-D3(BJ), MoO2⁺ is a mixture of spins (⟨S²⟩ is 0.91, against 0.75 for a pure doublet), which makes B2GP-PLYP-D3(BJ) less sure."]}, "run_times": ["ωB97X-D3(BJ) relaxations of a neutral species, with its vibrations, and its single points in four functionals and with spin–orbit coupling, and its ions at that structure, its Hartree–Fock orbitals and its dipole in small fields, in PySCF, 2 runs (13 to 14 atoms): 1,164 to 1,568 s each on 8 vCPUs (AMD EPYC, Intel Xeon).", "CCSD(T) in a quadruple-zeta basis, in PySCF, 6 runs (14 atoms): 604 to 5,807 s each on 32 vCPUs (AMD EPYC, Intel Xeon).", "search over the ions' shapes, conformers and spins, with the learned potential OrbMol-v2, 4 runs (3 to 14 atoms): 17 to 86 s each on 4 vCPUs (AMD EPYC, Intel Xeon).", "ωB97X-D3(BJ) relaxations of a cation, with its vibrations, and its single points in four functionals and with spin–orbit coupling, in PySCF, 2 runs (13 to 14 atoms): 754 to 941 s each on 8 vCPUs (AMD EPYC, Intel Xeon).", "ωB97X-D3(BJ) relaxations of an anion, with its vibrations, and its single points in four functionals and with spin–orbit coupling, in PySCF, 2 runs (13 to 14 atoms): 1,247 to 1,628 s each on 8 vCPUs (AMD EPYC).", "search over shapes, conformers and spins, with the learned potential OrbMol-v2 (13 atoms): 51 s on 4 vCPUs (AMD EPYC).", "CCSD(T) in a quadruple-zeta basis, in PySCF, 6 runs (13 atoms): 4,090 to 13,006 s each on 16 vCPUs (AMD EPYC, Intel Xeon).", "ωB97X-D3(BJ) relaxations of a neutral species, with its vibrations, and its single points in four functionals and with spin–orbit coupling, and its ions at that structure, its Hartree–Fock orbitals and its dipole in small fields, in PySCF, 3 runs (1 to 11 atoms): 36 to 657 s each on 4 vCPUs (AMD EPYC).", "CCSD(T) in a quadruple-zeta basis, in PySCF, 3 runs (1 atoms): 5 to 10 s each on 4 vCPUs (AMD EPYC).", "ωB97X-D3(BJ) relaxations of a cation, with its vibrations, and its single points in four functionals and with spin–orbit coupling, in PySCF, 3 runs (1 to 11 atoms): 7 to 291 s each on 4 vCPUs (AMD EPYC).", "ωB97X-D3(BJ) relaxations of an anion, with its vibrations, and its single points in four functionals and with spin–orbit coupling, in PySCF, 3 runs (1 to 11 atoms): 10 to 451 s each on 4 vCPUs (AMD EPYC).", "CCSD(T) in a quadruple-zeta basis, in PySCF, 6 runs (3 to 11 atoms): 56 to 615 s each on 8 vCPUs (AMD EPYC, Intel Xeon)."]}